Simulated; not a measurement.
{"what": "The least recoil energy that knocks SiH off a surface, as in sputtering and in the ion step of plasma atomic layer etching", "surface": "Si(111), with one H on each top Si atom", "kick": "It's given to the group SiH, led by its Si, along the outward normal.", "series": "Other records change the material, its ending, the modifier, its coverage, the kicked atoms or the angle.", "method": "Born–Oppenheimer molecular dynamics in plane-wave PAW DFT, with r²SCAN in VASP, a cutoff of 400 eV and no dipole correction. It has a shifted 2×2 mesh, Gaussian smearing of 0.08 eV, whose free energy it follows, and the PAW files H and Si.", "search": "The kicked atoms are given one common velocity, and the rest start still, at 0 K. Velocity Verlet moves them on VASP's forces, with no thermostat and a time step that keeps each move under about 0.1 Å. As bonds stretch, the electrons are solved again from spin-polarised starts, and a lower state is taken. A trial near the threshold then goes back to about where that state became the lower. The energy that it still gains is added to the outward motion of the kicked atoms and their ligands. A trial ends once the leading atom has turned back, or has come clear, with whatever it carries, by 2.5 Å more than the covalent radii's sum and at least 4 Å, or by 0.8 Å less once it's over the whole slab and pulled by under 0.2 eV/Å. One that does neither in 1.6 ps or 700 steps, or that nears the slab's next image, counts as not leaving. One that is clear counts as leaving if it has energy to spare. That is its kinetic energy along the normal, less the binding that remains and the numerical drift of the total energy, of which a hot molecule, or one with atoms that weren't kicked, is charged only its rise's share. The binding comes from the slab and the fragment calculated apart, each neutral and as it stands. Kicks are tried until one that takes it off and one that doesn't lie within 6%. That assumes that a stronger kick never does less, which can fail where the atom runs into others or can take them with it. Where that seemed likely, a weaker kick was tried too.", "limits": "This is one site and one direction, and counts only the first flight. What leaves is taken to be neutral, and the electrons stay in their lowest state that was found. Their total spin is free to change, which a real flight may be too quick for, and would then cost more. There are no vibrations, which would spread the threshold, and no spin–orbit coupling, which would lower it for a heavy open-shell atom. It isn't the ion energy at which sputtering begins, since an ion passes on only part of its energy, and that has to be turned outwards.", "check_against_measurements": "Three thresholds in r²SCAN were checked against electron-beam damage. A threshold's largest part is the energy to free an atom, which was checked by 24 elements' cohesive energies, without zero-point or spin–orbit terms. In r²SCAN those are a mean of 0.36 eV (6%) off, and the differences between elements 0.51 eV (25%), of which 94% have the right sign. The three thresholds meet the marks that were set beforehand, but those differences miss theirs, of 20%, so a comparison between elemental solids is rough. Si's own cohesive energy is 4.67 eV, 0.2% over its sublimation enthalpy at 298 K (CODATA, 1989). Its bonds to other elements weren't checked.", "slab": "H₁₈Si₅₄, over 115 Å². The slab was cut from the bulk crystal, with 3 bilayers and an H-capped back. The lowest bilayer and its H are held. Its lattice is r²SCAN+rVV10's, from our DFT code. Its free atoms were relaxed in r²SCAN in VASP, to a largest force of 0.03 eV/Å.", "threshold_in_r²SCAN": {"eV": 8.51, "between_eV": [8.284, 8.74], "found": "as the middle of those two kicks, to within 2.7%", "the_Si_leaves_just_above_it_as": "SiH", "ratio_to_the_frozen_removal_energy": 1.22}, "the_kicked_atoms": {"about": "In r²SCAN, before the kick. Bonds are judged by distance, up to 1.25 times the covalent radii's sum, but none is counted between a compound's cations, and only one for an H on a non-metal. Bader's charges scatter by about 0.1 e between like atoms, and divide a bond between the host's own atoms unreliably.", "kicked_mass_Da": 29.1, "depth_of_the_Si_under_the_highest_atom_Å": 1.5, "bonds_to_the_rest_Å": {"Si–Si": [2.35, 2.35, 2.35]}, "bonds_within_the_group_Å": {"Si–H": [1.5]}, "Bader_charges_e": {"the_kicked_Si": 0.66, "the_whole_group": 0.05, "mean_of_the_atoms_that_hold_it": {"Si": -0.03}}, "the_slab's_gap_on_these_k_points_eV": 1.46}, "frozen_removal_energy": {"about": "The energy to take the kicked atoms far away with every atom frozen, theirs and the slab's, as single points on the r²SCAN structure. The slab and the free atoms are each neutral, and each the lowest that a few starting spins led to. The other methods start from r²SCAN's electronic states, and only rVV10 has long-range dispersion. Nothing relaxes, so it's more than a desorption energy.", "eV": {"r²SCAN": 6.95, "r²SCAN+rVV10": 7.11, "PBEsol": 6.85, "RPBE": 6.1, "HSE06": 7.1}, "the_methods": "agree that it costs energy", "spread_eV": 1.01, "spread_%_of_r²SCAN's": 14.5, "moments_in_r²SCAN_μB": {"free SiH": 1, "the slab that is left": 0.0}, "note": "A level of the slab's is partly filled, by the smearing or at only some k-points, so its moment isn't an isolated vacancy's."}, "trials_in_r²SCAN": [{"kick_eV": 8.284, "outcome": "the Si turned back", "after_fs": 147, "steps_calculated": 115, "highest_rise_of_the_group's_centre_Å": 2.66, "gained_by_changes_of_spin_state_eV": 0.02, "drift_of_the_total_energy_%_of_the_kick": 0.0}, {"kick_eV": 8.74, "outcome": "SiH leaves", "after_fs": 127, "steps_calculated": 88, "highest_rise_of_the_group's_centre_Å": 3.78, "kinetic_energy_along_the_normal_eV": 0.37, "binding_that_remains_eV": 0.09, "spare_eV": 0.27, "gained_by_changes_of_spin_state_eV": 0.08, "drift_of_the_total_energy_%_of_the_kick": 0.1}, {"kick_eV": 10.03, "outcome": "SiH leaves", "after_fs": 70, "steps_calculated": 42, "highest_rise_of_the_group's_centre_Å": 3.49, "kinetic_energy_along_the_normal_eV": 2.01, "binding_that_remains_eV": 0.13, "spare_eV": 1.89, "gained_by_changes_of_spin_state_eV": 0.18, "drift_of_the_total_energy_%_of_the_kick": -0.1}], "the_slowest_flight_that_left": {"about": "In r²SCAN, after the kick of 8.74 eV. The rise, the kinetic energy and the pull are along the normal, for the centre of mass of the kicked atoms with any ligands that hung on them, less any that have broken away. Their moment is that within the PAW spheres, which hold only part of it.", "columns": ["fs", "rise_Å", "kinetic_energy_eV", "the_cell's_potential_energy_eV", "pull_back_eV_per_Å", "moment_μB"], "rows": [[7.2, 0.54, 7.71, 1.02, 3.65, 0.0], [15.06, 1.05, 5.32, 3.25, 5.2, 0.0], [25.26, 1.57, 2.69, 5.52, 4.63, 0.0], [37.77, 2.02, 1.47, 6.7, 1.81, 0.36], [56.36, 2.53, 0.86, 7.09, 1.01, 0.21], [79.9, 3.01, 0.48, 7.63, 0.53, 0.25], [110.43, 3.51, 0.38, 7.59, 0.0, 0.28]], "hardest_pull_eV_per_Å": 5.23, "at_a_rise_of_Å": 1.22, "as_SiH_comes_clear": {"angle_from_the_normal_deg": 2, "kinetic_energy_of_its_sideways_motion_eV": 0.0, "kinetic_energy_of_its_rotation_and_vibration_eV": 0.25, "kinetic_energy_of_the_slab_eV": 0.95, "largest_move_of_an_atom_of_the_slab_Å": 0.27}}, "tests_of_the_method": {"The frozen removal energy in r²SCAN on a Γ-centred 3×3 mesh": {"eV": 6.95, "difference_eV": 0.0, "difference_%": -0.1}}, "structure": {"about": "In Å, with atoms counted from 0.", "cell": [[11.531, 0.0, 0.0], [-5.766, 9.986, 0.0], [0.0, 0.0, 24.0]], "symbols": ["Si", "Si", "Si", "Si", "Si", "Si", "Si", "Si", "Si", "Si", "Si", "Si", "Si", "Si", "Si", "Si", "Si", "Si", "Si", "Si", "Si", "Si", "Si", "Si", "Si", "Si", "Si", "Si", "Si", "Si", "Si", "Si", "Si", "Si", "Si", "Si", "Si", "Si", "Si", "Si", "Si", "Si", "Si", "Si", "Si", "Si", "Si", "Si", "Si", "Si", "Si", "Si", "Si", "Si", "H", "H", "H", "H", "H", "H", "H", "H", "H", "H", "H", "H", "H", "H", "H", "H", "H", "H"], "positions": [[1.922, 7.767, 3.496], [5.766, 1.11, 3.496], [3.844, 4.438, 3.496], [5.766, 7.767, 3.496], [9.609, 1.11, 3.496], [7.687, 4.438, 3.496], [-1.922, 7.767, 3.496], [1.922, 1.11, 3.496], [0.0, 4.438, 3.496], [0.0, 6.658, 4.28], [3.844, 0.0, 4.28], [1.922, 3.329, 4.28], [3.844, 6.658, 4.28], [7.687, 0.0, 4.28], [5.766, 3.329, 4.28], [-3.844, 6.658, 4.28], [0.0, 0.0, 4.28], [-1.922, 3.329, 4.28], [3.843, 6.658, 6.629], [7.687, 0.0, 6.629], [5.765, 3.329, 6.629], [-3.844, 6.657, 6.629], [-5.766, 9.986, 6.629], [-1.922, 3.329, 6.629], [0.0, 6.657, 6.629], [3.844, 0.0, 6.629], [1.922, 3.329, 6.629], [1.922, 5.548, 7.415], [0.0, 8.876, 7.415], [3.844, 2.219, 7.416], [5.765, 5.548, 7.415], [3.843, 8.877, 7.416], [7.687, 2.219, 7.415], [-1.922, 5.548, 7.416], [-3.844, 8.877, 7.415], [0.0, 2.219, 7.415], [5.765, 5.548, 9.766], [3.844, 8.877, 9.767], [7.687, 2.219, 9.766], [-1.922, 5.548, 9.767], [-3.844, 8.877, 9.766], [0.0, 2.219, 9.766], [1.922, 5.548, 9.767], [0.0, 8.876, 9.766], [3.844, 2.219, 9.767], [3.844, 4.438, 10.528], [1.922, 7.767, 10.528], [5.765, 1.109, 10.528], [7.686, 4.438, 10.528], [5.765, 7.767, 10.528], [9.609, 1.11, 10.528], [0.0, 4.438, 10.528], [-1.922, 7.767, 10.528], [1.921, 1.11, 10.528], [1.922, 7.767, 2.0], [5.766, 1.11, 2.0], [3.844, 4.438, 2.0], [5.766, 7.767, 2.0], [9.609, 1.11, 2.0], [7.687, 4.438, 2.0], [-1.922, 7.767, 2.0], [1.922, 1.11, 2.0], [0.0, 4.438, 2.0], [3.844, 4.439, 12.024], [1.921, 7.767, 12.024], [5.766, 1.108, 12.023], [7.685, 4.438, 12.023], [5.766, 7.766, 12.023], [9.609, 1.11, 12.024], [0.0, 4.437, 12.024], [-1.922, 7.768, 12.024], [1.921, 1.11, 12.024]], "held_atoms": [0, 1, 2, 3, 4, 5, 6, 7, 8, 9, 10, 11, 12, 13, 14, 15, 16, 17, 54, 55, 56, 57, 58, 59, 60, 61, 62], "kicked_atoms": [45, 63], "direction_of_the_kick": [0, 0, 1], "moves_of_over_0.2_Å_by_the_end_of_the_trial_at_8.74_eV": {"Si 36": [-0.11, -0.03, 0.24], "Si 44": [-0.03, 0.12, 0.24], "Si 45": [0.05, -0.03, 3.87], "H 63": [-0.79, 0.45, 1.18]}}, "run_times": ["r²SCAN relaxation in VASP (72 atoms): 165 s on 32 vCPUs (AMD EPYC).", "single point in VASP (r²SCAN), 7 runs (70 to 72 atoms): 54 to 392 s each on 32 vCPUs (AMD EPYC, Intel Xeon).", "single points of a free atom or molecule in VASP, in several spin states (r²SCAN), 4 runs (2 atoms): 38 to 58 s each on 16 vCPUs (AMD EPYC, Intel Xeon).", "a leg of a r²SCAN trajectory in VASP, 10 runs (72 atoms): 360 to 4,556 s each on 32 vCPUs (AMD EPYC, Intel Xeon).", "single points in VASP (r²SCAN, r²SCAN+rVV10, PBEsol, RPBE), 2 runs (70 to 72 atoms): 117 to 123 s each on 32 vCPUs (AMD EPYC).", "single points of a free atom or molecule in VASP, in several spin states (r²SCAN, r²SCAN+rVV10, PBEsol, RPBE) (2 atoms): 55 s on 16 vCPUs (AMD EPYC).", "r²SCAN single point in VASP, with Bader's charges by critic2 (72 atoms): 97 s on 32 vCPUs (AMD EPYC).", "single points in VASP (r²SCAN, HSE06), 2 runs (70 to 72 atoms): 644 to 662 s each on 32 vCPUs (AMD EPYC).", "single points of a free atom or molecule in VASP, in several spin states (r²SCAN, HSE06) (2 atoms): 51 s on 16 vCPUs (AMD EPYC)."]}